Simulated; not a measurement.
{"formula": "C4H10N10O8P2Zn3", "space_group": "C2/c", "property": "effective masses", "method": {"name": "r²SCAN+rVV10 without spin–orbit coupling or phonons, as the bare bands' conductivity masses, averaged over each edge's carriers at 300 K", "program": "The DFT code and BoltzTraP2 26.3.1", "known_error": "We have no test on bands as narrow as its holes', whose masses depend strongly on the functional, and whose real carriers often hop as small polarons, while in our tests the electrons' masses of 12 semiconductors were 8% off HSE06's."}, "notes": ["A carrier's mass is the harmonic mean over directions.", "The distance to the next band is the least at one k-point, among the states within 0.1 eV of the edge.", "A density-of-states mass gives the effective density of states at 300 K, and can lie under the conductivity mass where a band isn't parabolic.", "The remaining notes are on the crystal's structure and ground state.", "The gap in r²SCAN+rVV10 is typically 20 to 30% too narrow, by our tests."], "values": {"electron_mass_mₑ": 0.82, "electron_masses_by_direction_mₑ": {"at 16° from c": 0.67, "along b": 0.89, "at 16° from the normal to the bc plane": 0.94}, "electron_density_of_states_mass_mₑ": 0.81, "effective_density_of_conduction_states_at_300_K_per_cm3": 1.8e+19, "conduction_bottom_at": "Γ", "distance_to_the_next_conduction_band_eV": 0.22, "hole_mass_mₑ": 5.9, "hole_masses_by_direction_mₑ": {"along b": 4.3, "at 12° from a": 5.2, "at 12° from the normal to the ab plane": 12}, "hole_density_of_states_mass_mₑ": 4.8, "effective_density_of_valence_states_at_300_K_per_cm3": 2.6e+20, "valence_top_at": "Γ", "distance_to_the_next_valence_band_eV": 0.0}, "structure": {"cell": {"a": 18.844, "b": 5.127, "c": 16.147, "beta": 114.19}, "sites": [["Zn", "4e", 0, 0.225, 0.25], ["Zn", "8f", 0.1819, 0.4331, 0.0342], ["C", "8f", 0.0746, 0.3584, 0.1273], ["C", "8f", 0.1473, 0.3108, 0.6852], ["P", "8f", 0.1462, 0.0724, 0.4166], ["O", "8f", 0.0669, 0.0207, 0.8423], ["O", "8f", 0.1426, 0.3687, 0.4248], ["O", "8f", 0.1597, 0.0606, 0.0081], ["O", "8f", 0.2099, 0.0107, 0.8854], ["N", "8f", 0.0403, 0.1584, 0.0716], ["N", "8f", 0.0583, 0.4298, 0.1963], ["N", "8f", 0.1053, 0.3568, 0.7328], ["N", "8f", 0.1294, 0.4877, 0.6177], ["N", "8f", 0.202, 0.8742, 0.2037], ["H", "8f", 0.008, 0.0386, 0.0924], ["H", "8f", 0.0734, 0.0735, 0.0425], ["H", "8f", 0.0978, 0.2455, 0.7819], ["H", "8f", 0.2076, -0.001, 0.7542], ["H", "8f", 0.2131, 0.0627, 0.6506]], "relaxed_in": "r²SCAN+rVV10", "starting_structure": "a measured one from the Crystallography Open Database"}, "ground_state": {"method": "r²SCAN+rVV10", "program": "dft", "energy_above_hull_meV_per_atom": 44, "magnetic_order": "none"}, "run_times": {"this_property": ["r²SCAN+rVV10 single point with band energies, 5 runs (74 atoms, 25 k-points): from 24 s (bands at 35 k-points) to 1.9 min (bands at 320 k-points) on 16 vCPUs (AMD EPYC), summing to 5.2 min.", "BoltzTraP2, band interpolation and Boltzmann transport (74 atoms, 8 bands, 174 irreducible k-points): 5 s on 4 vCPUs (AMD EPYC).", "Together these used 84 vCPU-minutes."]}}